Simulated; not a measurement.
{"material": "amorphous As₃₆Ge₂₆Se₃₈", "family": "selector and phase-change alloys", "design": {"base": "As", "second": "Ge", "second_percent": 26, "third": "Se", "third_percent": 38, "fourth": null, "fourth_percent": 0}, "nominal_atomic_percent": {"As": 36.0, "Ge": 26.0, "Se": 38.0}, "method": "One cell of this glass, which learned potentials quenched from the melt and DFT then relaxed. One cell's values scatter about the glass's. The melts were cooled under a load, which was chosen to bring six trial glasses near their measured densities. So fast a quench leaves more disorder than a real glass has, and the composition may really crystallise or unmix. VASP then calculated the cells in r²SCAN+rVV10 at one k-point, without spin. A cell counts as relaxed if no force is over 0.15 eV/Å. A learned potential proposes how the ions follow a strain or a field, and directions in which it slides are pinned. That can leave one cell's modulus a fifth too high. The moduli are Voigt's averages, an upper bound. Neighbours are counted within 0.4 Å of the sum of their covalent radii but not across four-membered rings, and their means are over the atoms. The mean bond length averages each kind of bond's median. The formation energy is from the elements' crystals and molecules, whose runs had their own cutoff and k-meshes, with no correction. The electrons' responses are plain r²SCAN's. The spectrum is of independent electrons on a finer mesh, with the empty bands raised by HSE06's shift. Tauc's line is fitted where α is 100,000 to 400,000 per cm. The index is at 1550 nm, from that spectrum alone. The index leaves out the defects' absorption, below the Tauc gap or under 0.25 eV in r²SCAN. A nearly gapless cell's index can be a fifth from the others'.", "check_against_measurements": {"summary": "Against measurements on chalcogenide films and glasses, this method's mean error, and its root-mean-square error in a change, were: density 3% low and 4% (32 cases, and 1 with no value); Young's modulus 14% low and 20% (32 cases); index 7% high and 11% (18 cases); dielectric constant κ 4% high and 24% (8 cases, and 2 with no value); Tauc gap 22% low and 29% (27 cases). Over amorphous materials of all sorts, they were 1% high and 2% for 50 bond lengths, and 1% high and 13% for 53 coordination numbers. Between like materials the Tauc gap did no better than predicting no change. There were too few cases to judge dielectric constant κ. No formation energy or thermal conductivity was compared.", "properties": {"density": {"bar": "met", "least_change_taken_as_resolved": "10%"}, "Young's modulus": {"bar": "missed, with an error in a change of 20%, against a bar of 13% and 44% for predicting no change", "least_change_taken_as_resolved": "22%"}, "refractive index": {"bar": "missed, with an error in a change of 11%, against a bar of 3.5% and 22% for predicting no change", "least_change_taken_as_resolved": "13%"}, "mean bond length": {"bar": "missed, with an error in a change of 2.7% among films, against a bar of 2% and 22% for predicting no change", "least_change_taken_as_resolved": "4%"}, "mean coordination number": {"bar": "missed, with an error in a change of 13% (15% among films), against a bar of 10% and 69% for predicting no change", "least_change_taken_as_resolved": "17%"}}, "failed": {"Tauc gap, between like materials": "an error in a change of 29%, against a bar of 9% and 24% for predicting no change"}}, "atoms_in_the_cell": {"As": 36, "Ge": 26, "Se": 38}, "density_g_per_cm3": 4.578, "youngs_modulus_gpa": 23.735, "mean_coordination": 2.86, "mean_bond_length_angstrom": 2.441, "formation_energy_ev_per_atom": -0.051, "refractive_index": 3.217, "tauc_gap_ev": 1.133, "bulk_modulus_gpa": 17.34, "shear_modulus_gpa": 9.331, "hse06_gap_between_levels_at_gamma_ev": 0.736, "failures": ["It gave no response to a field. Its ε∞ was very uneven or far too large, as a level in the gap can make it, and is left out."], "structure_from_the_learned_potential": {"cubic_cell_side_angstrom": 14.024, "positions_angstrom": {"As": [[1.655, 1.622, 10.941], [8.567, 13.573, 3.156], [6.581, 10.498, 2.386], [6.263, 4.271, 6.383], [7.923, 11.445, 4.255], [10.531, 12.437, 2.117], [9.326, 11.565, 0.124], [4.968, 1.789, 3.334], [8.068, 8.825, 9.948], [6.999, 5.046, 4.149], [4.872, 4.192, 2.732], [6.926, 6.19, 0.734], [10.959, 3.973, 1.473], [0.984, 4.318, 4.035], [5.885, 3.924, 0.467], [6.49, 10.72, 12.679], [12.345, 1.693, 12.557], [2.458, 11.479, 11.57], [2.849, 2.604, 0.602], [8.659, 9.48, 1.366], [11.788, 13.377, 12.054], [7.078, 7.115, 8.449], [9.818, 0.257, 10.877], [7.214, 9.11, 6.969], [3.833, 7.939, 6.128], [9.696, 8.994, 6.406], [8.435, 1.842, 8.898], [6.964, 12.174, 0.599], [0.903, 1.467, 13.269], [3.856, 4.166, 13.031], [9.957, 10.315, 3.332], [10.357, 2.649, 10.41], [2.864, 4.425, 5.596], [2.805, 2.081, 6.443], [10.483, 0.401, 8.527], [11.009, 1.597, 0.66]], "Ge": [[4.932, 14.011, 8.508], [0.075, 11.99, 5.986], [10.226, 8.478, 8.886], [1.754, 13.102, 13.38], [9.08, 5.812, 7.633], [12.063, 11.408, 9.034], [6.99, 6.489, 12.344], [13.633, 6.551, 1.104], [1.314, 5.065, 7.385], [0.136, 7.263, 11.524], [3.248, 11.218, 2.65], [5.208, 2.148, 5.775], [2.544, 11.86, 6.397], [0.923, 3.899, 10.193], [2.777, 1.012, 4.206], [9.064, 3.461, 12.3], [0.924, 12.232, 2.585], [4.862, 12.19, 11.599], [9.632, 2.629, 5.063], [12.278, 0.531, 4.271], [3.984, 2.231, 11.451], [0.72, 6.756, 4.44], [4.83, 8.971, 13.247], [2.4, 4.542, 2.051], [5.759, 0.518, 0.747], [8.492, 3.5, 7.085]], "Se": [[6.351, 0.222, 6.642], [2.575, 5.433, 9.387], [6.021, 12.193, 9.526], [6.023, 8.234, 5.038], [0.083, 6.981, 6.702], [5.097, 7.668, 1.224], [2.626, 13.412, 8.211], [8.742, 1.62, 13.851], [5.529, 0.47, 12.25], [1.978, 6.585, 0.853], [13.3, 13.09, 10.182], [11.91, 3.035, 4.669], [5.016, 7.453, 11.435], [3.69, 13.026, 0.938], [9.789, 6.78, 5.558], [3.883, 12.794, 4.57], [13.956, 11.998, 0.424], [2.676, 8.16, 4.037], [4.923, 2.292, 9.256], [8.176, 3.158, 3.215], [10.886, 6.212, 9.097], [12.735, 7.917, 13.457], [13.501, 10.316, 7.528], [2.559, 9.728, 13.239], [13.313, 4.184, 1.068], [8.871, 7.823, 11.963], [9.991, 12.071, 8.054], [12.926, 7.547, 3.142], [10.128, 5.163, 13.531], [13.797, 3.418, 8.169], [13.382, 0.139, 6.466], [13.516, 4.963, 11.721], [13.283, 11.18, 3.931], [0.819, 0.695, 2.878], [11.74, 9.535, 10.446], [3.545, 9.975, 7.418], [9.619, 0.215, 5.238], [7.102, 4.372, 11.252]]}}, "structure_relaxed_by_dft": {"cubic_cell_side_angstrom": 14.014, "positions_angstrom": {"As": [[1.64, 1.573, 10.948], [8.704, 13.433, 3.091], [6.712, 10.375, 2.264], [6.363, 4.322, 6.213], [7.998, 11.341, 4.186], [10.671, 12.294, 2.04], [9.522, 11.244, 0.076], [4.853, 2.011, 3.216], [7.921, 8.774, 9.908], [7.27, 4.913, 3.981], [4.738, 4.495, 2.813], [6.881, 6.159, 0.707], [10.767, 4.067, 1.617], [0.81, 4.36, 3.933], [5.727, 3.948, 0.574], [6.541, 10.593, 12.518], [12.24, 1.957, 12.713], [2.59, 11.331, 11.462], [2.527, 2.62, 0.554], [8.817, 9.223, 1.407], [11.708, 13.577, 12.194], [7.062, 7.024, 8.379], [9.765, 0.371, 10.852], [7.115, 9.053, 6.967], [3.835, 7.954, 6.015], [9.606, 9.102, 6.413], [8.449, 1.896, 8.835], [7.177, 11.985, 0.433], [0.755, 1.353, 13.242], [3.728, 4.127, 13.027], [10.085, 10.219, 3.371], [10.325, 2.73, 10.423], [2.705, 4.455, 5.53], [2.804, 2.146, 6.407], [10.53, 0.486, 8.51], [10.923, 1.69, 0.811]], "Ge": [[4.985, 0.071, 8.5], [0.165, 12.019, 6.083], [10.139, 8.548, 8.905], [1.91, 13.037, 13.338], [9.134, 5.834, 7.511], [12.023, 11.494, 9.144], [6.844, 6.404, 12.296], [13.413, 6.675, 1.108], [1.205, 5.05, 7.368], [0.636, 7.095, 12.07], [3.386, 11.212, 2.745], [5.207, 2.243, 5.675], [2.615, 11.904, 6.458], [0.896, 3.86, 10.224], [2.766, 1.074, 4.171], [8.961, 3.456, 12.3], [1.018, 12.157, 2.565], [4.927, 12.183, 11.573], [9.661, 2.475, 4.993], [12.342, 0.451, 4.252], [3.969, 2.164, 11.534], [0.6, 6.769, 4.41], [4.827, 8.93, 13.191], [2.301, 4.612, 1.964], [6.018, 0.338, 0.978], [8.559, 3.497, 6.966]], "Se": [[6.354, 0.322, 6.577], [2.539, 5.364, 9.328], [6.188, 12.36, 9.536], [6.052, 8.186, 4.954], [0.057, 7.028, 6.701], [5.045, 7.667, 1.199], [2.692, 13.4, 8.335], [8.738, 1.539, 13.805], [5.542, 0.494, 12.436], [1.757, 6.697, 0.719], [13.235, 13.174, 10.336], [11.918, 2.971, 4.567], [4.868, 7.36, 11.393], [3.922, 12.917, 1.017], [9.833, 6.932, 5.493], [3.903, 12.885, 4.608], [0.066, 11.83, 0.411], [2.58, 8.145, 3.965], [4.884, 2.333, 9.308], [8.129, 2.824, 3.19], [10.878, 6.29, 9.036], [12.615, 7.939, 13.344], [13.568, 10.416, 7.713], [2.644, 9.841, 13.354], [13.097, 4.311, 1.047], [8.747, 7.73, 11.901], [10.004, 12.146, 8.072], [12.788, 7.663, 3.172], [9.86, 5.189, 13.637], [13.711, 3.403, 8.19], [13.489, 0.202, 6.463], [13.444, 5.026, 11.644], [13.408, 11.144, 4.032], [0.855, 0.634, 2.813], [11.607, 9.613, 10.506], [3.63, 9.965, 7.369], [9.72, 0.046, 5.208], [6.983, 4.285, 11.211]]}}, "run_times": ["melt and quench on a learned NEP in LAMMPS, and an anneal on PET-MAD-S 1.6, 6 runs (100 atoms): 1,124 to 1,145 s each on 4 vCPUs (AMD EPYC).", "r²SCAN+rVV10 relaxation in VASP, 6 runs (100 atoms): 463 to 1,043 s each on 16 vCPUs (AMD EPYC, Intel Xeon).", "r²SCAN response to a field in VASP, 4 runs (100 atoms): 1,121 to 3,859 s each on 16 vCPUs (AMD EPYC, Intel Xeon).", "r²SCAN+rVV10 force constants in VASP, 4 runs (100 atoms): 545 to 1,627 s each on 16 vCPUs (AMD EPYC, Intel Xeon).", "r²SCAN+rVV10 elastic constants in VASP, 6 runs (100 atoms): 542 to 1,271 s each on 16 vCPUs (AMD EPYC, Intel Xeon).", "HSE06 levels in VASP, 4 runs (100 atoms): 158 to 265 s each on 16 vCPUs (AMD EPYC, Intel Xeon).", "r²SCAN optical spectrum in VASP, 4 runs (100 atoms): 422 to 759 s each on 16 vCPUs (AMD EPYC)."]}